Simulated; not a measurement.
{"title": "Selective deposition: the packing of a layer of Si(nPr)(OMe)₃ [trimethoxy(propyl)silane] on hydroxylated monoclinic ZrO₂(-111), with 4.5 bridging OH per nm²", "series": [{"series": "Selective deposition: a layer of Si(nPr)(OMe)₃ [trimethoxy(propyl)silane] on each surface", "what_changes": "the surface"}, {"series": "Selective deposition: a layer of each inhibitor on hydroxylated monoclinic ZrO₂(-111), with 4.5 bridging OH per nm²", "what_changes": "the inhibitor"}], "layer": "a layer of SiC₅H₁₃O₂ from Si(nPr)(OMe)₃, held by Si–O and O–Zr bonds, in place of some of the face's H", "equation": "Si(nPr)(OMe)₃ + H* → SiC₅H₁₃O₂* + CH₄O", "notation": "A star marks what is bound to the surface.", "method": {"slab": "The slab was cut from the bulk crystal, with 3 trilayers, of which the lowest is held. Water was split on it, at places that were sought with the learned potential PET-MAD and ranked in r²SCAN+rVV10. Its back has the same ending, which is held too. For this record DFT relaxed all but the 45 held atoms of the slab's 126 (Zr₃₆H₁₂O₇₈), in a periodic cell of 11.97 by 12.18 Å at 114° (1.33 nm²) that is 30 Å high.", "dft": "Plane-wave PAW DFT, with a cutoff of 540 eV (around which the plane waves fade out), the Γ point alone, Gaussian smearing of 0.01 eV and a dipole correction. Each gas is one molecule in a box, at the same cutoff. Structures were converged on r²SCAN+rVV10's own forces, nearly always to 0.04 eV/Å, and to 0.1 unless a doubt says otherwise, by our optimiser, in which a learned potential only chooses the next point. Each energy is then a single point with a search for lower electronic states, magnetic ones included. The values in HSE06-D3(BJ), optB88-vdW, rev-vdW-DF2 and ωB97M-V are such single points on r²SCAN+rVV10's structures, and not those methods' own minima or saddles.", "form": "Its form is the product of a first reaction on the clean face: exchange of its OMe with the face's O–H. Our rule on r²SCAN+rVV10's rates picked it as the likeliest to last, of the forms that were calculated.", "search": "Molecules were added one at a time, from 333 starts in all, which the potential PET-MAD (PET-MAD-S 1.6, learned from r²SCAN without spin), with D3(BJ) added, relaxed and ranked. In that search each took the lowest site that was left, and the earlier ones kept theirs, though DFT may have preferred other sites at each coverage. The best were also annealed from 450 K with a second learned potential. At each listed coverage DFT took a few steps from the best few of each search, and relaxed the lowest. A lower packing may exist."}, "known_errors": ["This method's transition states missed our check against measurements: r²SCAN+rVV10 put 18 of 19, mostly of small molecules on silicon and metals, lower against the gas than experiments do, and was off by 0.38 eV on average (76% of their mean size, or 3.7 decades in a rate at 250 °C), and rev-vdW-DF2 by 0.30 eV (59%). A second check judged r²SCAN+rVV10's mean errors by pass marks that we fixed beforehand. Its measurements are mostly of small molecules, and its desorptions mostly of weakly bound ones, near 200 K. The 55 free-energy barriers to desorption from metals were 22% off, mostly too high, which passes, but is no better than guessing one value for all (rev-vdW-DF2 was 30% off, mostly too low, and misses). Without Au and Ag r²SCAN+rVV10's error is 32%, which would miss. The 31 on bare oxides and graphite were 18% off, which passes (rev-vdW-DF2 was 29% off, and misses). The 20 prefactors of desorption were 1.5 decades off, mostly too high, which only just passes, but is no better than guessing one value for all. The 16 free-energy barriers to a first reaction on metals were 26% off, mostly too low, which misses (rev-vdW-DF2 was 26% off, mostly too low, and misses). The 14 free-energy barriers to a layer's decomposition on metals were 51% off, mostly too high, which misses, and is no better than guessing one value for all (rev-vdW-DF2 was 50% off, and misses). The worst was four times too high, in a perfect layer that left its fragments no free site, and 3 more layers gave no value. The 10 chances that a precursor reacts at a collision were 4.2 decades off, too high in 8, which misses, and is no better than guessing one value for all (rev-vdW-DF2 was 4.0 decades off, too high in 8, and misses). About half of those references are our estimates from the dose that saturates a face, whereas the calculation is for its best site. The 12 chances that H₂ or CH₄ reacts at a collision with a metal were 1.6 decades off, too high in 12, which passes (rev-vdW-DF2 was 1.0 decades off, too high in 10, and passes). The 43 full layers' densities were 27% off, which misses. On metals the outcome was right for 42 of 43 molecules that react on heating, and 18 of 27 that leave whole, which misses. Another 5 of its slowest cases hadn't ended. No rate was checked for a precursor of Mo, Ru or Hf, on a native oxide, or for any precursor on a layer.", "Of 30 random early layers that were searched again, twice as hard and from another seed, 28 (nine on conductors) were compared in r²SCAN+rVV10, as the other two had since been given another form. The full layer's count changed in 10 (36%), by one molecule in seven and by two in three, so its density is rough. At the same coverage the mean energy of adding moved by 0.05 eV on average (4% of its mean size), either way. The first molecule's moved by over 0.1 eV in five, and by 0.69 eV (32%) at most.", "Every OH bridges two Zr, whereas half of those on the like face of HfO₂ are terminal, so the two differ in their sites as well as their cation.", "Every molecule takes one form, that of the first on the clean face, and counts only if it lies about as close to the face as that. Later reactions, such as further bonds to the face or cross-links, are left out, as are the barriers to adding each molecule. The cell holds a whole number of molecules, so the density comes in steps of 0.75 per nm². A real layer has disorder and gaps that so small a cell can't show.", "Energies are electronic ones, extrapolated to no smearing, with no zero-point, thermal or entropy terms and no spin–orbit coupling. They hold for this slab and coverage, and the slab's size wasn't varied for this case.", "These are calculated steps on ideal slabs, and no forecast of whether or where a film grows, even where the methods agree. A rule that we built on such steps called 22 of 50 published cases of selective deposition rightly (44%), where always saying “no selectivity” gets 25."], "doubts": ["Some of these results are doubtful; see the notes after them."], "coverages": {"about": "An energy of adding is the equation's, for each molecule that was added since the row before, and is negative where that is favourable. Heights are those of each molecule's top atom above the clean face's four highest heavy atoms. The hidden share and the widest opening (a circle's diameter) are of the molecules' van der Waals spheres, seen from straight above. The spacing is the mean distance to the nearest molecule's foot. Charges are Bader's, for each molecule's largest fragment. All but the energies are r²SCAN+rVV10's.", "in_order": [{"molecules": 0, "per_nm2": 0.0, "protons_on_the_face": {"O–H": 6}, "dipole_e_Å": -0.01, "levels_from_the_vacuum_eV": {"highest_filled": -6.53, "lowest_empty": -2.09}}, {"molecules": 1, "per_nm2": 0.8, "energy_of_adding_eV": {"r²SCAN+rVV10": -1.74, "rev-vdW-DF2": -1.49, "optB88-vdW": -1.65, "HSE06-D3(BJ)": -2.06, "ωB97M-V": -1.89}, "bonds_to_the_face": {"Si–O": {"for_each_molecule": 2.0, "mean_Å": 1.75}, "O–Zr": {"for_each_molecule": 2.0, "mean_Å": 2.26}}, "heights_Å": [4.1], "spacing_Å": 12.0, "hidden_share": 0.33, "widest_opening_Å": 6.7, "charge_e": 0.9, "protons_on_the_face": {"O–H": 5}, "dipole_e_Å": 0.1, "levels_from_the_vacuum_eV": {"highest_filled": -6.15, "lowest_empty": -1.96}}, {"molecules": 2, "per_nm2": 1.5, "bonds_to_the_face": {"Si–O": {"for_each_molecule": 2.0, "mean_Å": 1.76}, "O–Zr": {"for_each_molecule": 2.0, "mean_Å": 2.28}}, "heights_Å": [5.1, 5.2], "spacing_Å": 6.8, "hidden_share": 0.61, "widest_opening_Å": 5.6, "charge_e": 0.89, "protons_on_the_face": {"O–H": 4}, "dipole_e_Å": 0.1, "levels_from_the_vacuum_eV": {"highest_filled": -6.21, "lowest_empty": -1.95}}, {"molecules": 3, "per_nm2": 2.3, "is": "the full layer", "bonds_to_the_face": {"Si–O": {"for_each_molecule": 1.7, "mean_Å": 1.73}, "O–Zr": {"for_each_molecule": 2.0, "mean_Å": 2.33}}, "heights_Å": [5.2, 5.3, 5.5], "spacing_Å": 6.7, "hidden_share": 0.91, "widest_opening_Å": 1.0, "charge_e": 0.87, "protons_on_the_face": {"O–H": 3}, "dipole_e_Å": 0.26, "levels_from_the_vacuum_eV": {"highest_filled": -6.0, "lowest_empty": -1.71}}, {"molecules": 4, "per_nm2": 3.0, "is": "one more than the full layer", "bonds_to_the_face": {"Si–O": {"for_each_molecule": 1.5, "mean_Å": 1.7}, "O–Zr": {"for_each_molecule": 1.2, "mean_Å": 2.29}}, "heights_Å": [5.4, 5.4, 5.6, 5.6], "spacing_Å": 4.3, "hidden_share": 1.0, "widest_opening_Å": 0.5, "charge_e": 0.86, "protons_on_the_face": {"O–H": 2}, "dipole_e_Å": 0.29, "levels_from_the_vacuum_eV": {"highest_filled": -6.01, "lowest_empty": -1.7}}]}, "full_layer": {"criterion": "By our own criterion the layer is full once further molecules would each gain over 1.0 eV less than the first, on average. That is, roughly and within bounds of our own, how much more weakly a molecule could bind and still be taken up and stay at 200 °C.", "molecules": 3, "per_nm2": 2.3, "count_by_each_method_among_the_listed_coverages": {"r²SCAN+rVV10": 3, "rev-vdW-DF2": 3, "optB88-vdW": 3, "HSE06-D3(BJ)": 3, "ωB97M-V": 3}}, "values": [{"quantity": "the energy of adding the first molecule", "eV": {"r²SCAN+rVV10": -1.74, "rev-vdW-DF2": -1.49, "optB88-vdW": -1.65, "HSE06-D3(BJ)": -2.06, "ωB97M-V": -1.89}, "agreement": "The slab's 5 methods with dispersion agree on the sign, and span 0.57 eV, or 33% of r²SCAN+rVV10's value."}, {"quantity": "the mean energy of adding a molecule, up to the full layer", "eV": {"r²SCAN+rVV10": -1.77, "rev-vdW-DF2": -1.55, "optB88-vdW": -1.77, "HSE06-D3(BJ)": -2.09, "ωB97M-V": -1.96}, "agreement": "The slab's 5 methods with dispersion agree on the sign, and span 0.54 eV, or 31% of r²SCAN+rVV10's value."}], "structure": {"about": "The full layer as r²SCAN+rVV10 relaxed it, in Å, without the hydrogens on carbon. The vacuum lies along +z.", "cell_in_the_plane": [[11.97, 0.0], [-4.98, 11.11]], "molecules": ["Si -2.04 8.95 16.83; C -3.62 7.60 20.54; C -3.05 7.56 19.13; C -2.39 8.88 18.70; C -1.18 11.48 17.88; O -1.39 10.58 16.79; C 0.06 7.30 17.63; O -1.05 7.52 16.75", "Si 9.25 1.55 16.83; C 7.79 0.19 20.59; C 8.09 0.26 19.10; C 8.93 1.49 18.71; C 9.97 4.13 17.85; O 9.92 3.18 16.78; C 11.21 -0.27 17.69; O 10.20 0.10 16.75", "Si 3.48 5.24 17.14; C 1.86 3.79 20.74; C 2.35 3.85 19.29; C 3.07 5.17 18.96; C 4.64 7.67 17.87; O 4.24 6.74 16.85; C 5.70 3.76 17.63; O 4.50 3.93 16.84"], "atoms_of_the_face_that_they_are_bonded_to": "Zr 5.20 10.65 14.48; Zr 4.51 3.31 14.45; Zr -1.09 6.97 14.47; Zr -1.26 3.61 14.73; Zr 5.03 7.27 14.71; Zr -0.60 11.04 14.73; O 9.73 1.65 15.03; O -1.56 9.06 15.02; O -3.59 8.80 16.30; O 7.69 1.45 16.31; O 2.12 5.11 16.31"}, "notes_on_the_results": {"doubts": ["Its first molecule's energy is -1.74 eV in r²SCAN+rVV10, where the separate calculation of its reactions on the clean face gave -1.12, at another site or in another pose or cell."]}, "run_times": ["search for a layer's packing with the learned potential PET-MAD and D3(BJ), 5 runs (147 to 231 atoms): 408 to 700 s each on 32 vCPUs (AMD EPYC).", "r²SCAN+rVV10 relaxation, with the learned potential PET-MAD choosing the steps, 3 runs (126 to 166 atoms): 24 to 327 s each on 16 vCPUs (AMD EPYC, Intel Xeon).", "r²SCAN+rVV10 single point, with a search for lower electronic states, 7 runs (126 to 206 atoms): 84 to 196 s each on 16 vCPUs (AMD EPYC).", "anneals by molecular dynamics, and relaxations with a learned potential, and not DFT, 4 runs (146 to 206 atoms): 48 to 220 s each on one shared H100.", "r²SCAN+rVV10 start of a relaxation, with the learned potential PET-MAD choosing the steps, 20 runs (146 to 206 atoms): 36 to 1,068 s each on 16 vCPUs (AMD EPYC, Intel Xeon).", "r²SCAN+rVV10 relaxation of a molecule in the DFT code, with the learned potential PET-MAD choosing the steps, 2 runs (6 to 26 atoms): 37 to 137 s each on 8 vCPUs (Intel Xeon).", "r²SCAN+rVV10 single point of a molecule in the DFT code, with a search for lower electronic states, 2 runs (6 to 26 atoms): 16 to 79 s each on 8 vCPUs (AMD EPYC).", "search for a layer's weakest molecule with the learned potential PET-MAD and D3(BJ) (189 atoms): 291 s on 16 vCPUs (AMD EPYC).", "rev-vdW-DF2 single point, with a search for lower electronic states, 6 runs (126 to 206 atoms): 48 to 243 s each on 16 vCPUs (AMD EPYC, Intel Xeon).", "optB88-vdW single point, with a search for lower electronic states, 6 runs (126 to 206 atoms): 42 to 432 s each on 16 vCPUs (AMD EPYC, Intel Xeon).", "HSE06-D3(BJ) single point, with a search for lower electronic states (126 atoms): 17 s on one H200.", "ωB97M-V single point, with a search for lower electronic states (126 atoms): 49 s on one H200.", "HSE06-D3(BJ) single point, with a search for lower electronic states, 5 runs (146 to 206 atoms): 22 to 30 s each on one H100.", "ωB97M-V single point, with a search for lower electronic states, 5 runs (146 to 206 atoms): 54 to 69 s each on one H100.", "rev-vdW-DF2 single point of a molecule in the DFT code, with a search for lower electronic states, 2 runs (6 to 26 atoms): 47 to 54 s each on 8 vCPUs (AMD EPYC, Intel Xeon).", "optB88-vdW single point of a molecule in the DFT code, with a search for lower electronic states, 2 runs (6 to 26 atoms): 48 to 51 s each on 8 vCPUs (Intel Xeon).", "HSE06-D3(BJ) single point of a molecule in the DFT code, with a search for lower electronic states (26 atoms): 10 s on one H200.", "ωB97M-V single point of a molecule in the DFT code, with a search for lower electronic states (26 atoms): 22 s on one H100.", "HSE06-D3(BJ) single point of a molecule in the DFT code, with a search for lower electronic states (6 atoms): 51 s on 8 vCPUs (Intel Xeon).", "ωB97M-V single point of a molecule in the DFT code, with a search for lower electronic states (6 atoms): 119 s on 8 vCPUs (Intel Xeon)."]}